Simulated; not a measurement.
{"formula": "ScMgRuCu", "space_group": "F-43m", "property": "plasma frequency and Fermi velocity", "method": {"name": "r²SCAN", "program": "The DFT code and BoltzTraP2 26.3.1", "known_error": "In our tests on 28 metals, its plasma frequencies missed the measured ones by 13% in the median and were mostly too high, most of all in the magnets Fe and FeSn, at 1.7 and 2.6 times the measured."}, "notes": ["BoltzTraP2 interpolated the bands from 286 irreducible k-points. The sums over the Fermi surface are at 300 K, without spin–orbit coupling. The plasma frequency is Drude's, unscreened. All electrons are taken to have one mean free path λ, which isn't calculated. Correlations that make electrons heavier are left out."], "structure": {"cell": {"a": 6.31}, "sites": [["Sc", "4a", 0, 0, 0], ["Mg", "4b", 0.5, 0.5, 0.5], ["Ru", "4c", 0.25, 0.25, 0.25], ["Cu", "4d", 0.75, 0.75, 0.75]], "relaxed_in": "r²SCAN", "starting_structure": "a calculated one from the Alexandria database"}, "values": {"plasma_frequency_eV": 3.23, "rms_fermi_velocity_1e5_m_per_s": 5.27, "resistivity_times_mean_free_path_1e-16_ohm_m2": 25.5}, "ground_state": {"method": "r²SCAN", "program": "dft", "energy_above_hull_meV_per_atom": 110, "magnetic_order": "none"}, "notes_on_the_results": {"notes": ["On their own k-mesh, these sums have 0.23 states per eV and atom at the Fermi level."]}, "run_times": {"this_property": ["r²SCAN single point with band energies, 5 runs (4 atoms, 9×9×9 k-mesh): from 7 s (bands at 56 k-points) to 26 s (bands at 320 k-points) on 4 vCPUs (Intel Xeon), summing to 81 s.", "BoltzTraP2, band interpolation and Boltzmann transport, 3 runs (4 atoms, 4 bands): from 7 s (120 irreducible k-points) to 10 s (286 irreducible k-points) on 4 vCPUs (AMD EPYC), summing to 26 s.", "Together these used 7.1 vCPU-minutes."]}}